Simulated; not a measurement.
{"property": "how strain changes a hop's barrier", "host": "germanium", "formula": "Ge", "defect": "an interstitial P", "symbol": "P_i", "method": "Plane-wave PAW DFT, in a supercell of 256 sites with one k-point away from Γ, Gaussian smearing of 0.01 eV and no symmetry, at 0 K and without vibrations, dispersion or spin–orbit coupling. The starts are the lowest form and the highest saddle of the lowest path for long-range travel that a search with elastic bands had found in r²SCAN, without strain and with an older build. r²SCAN relaxed the atoms to 0.005 eV/Å without strain, and to 0.01 at each strain of the series. The saddle, to twice those forces, came from a minimum-mode search that tested its curvature and order once but not its ends, and was mostly followed by relaxations across that mode and our own Newton steps along it. HSE06 and PBEsol each moved the atoms again, without strain. Each method has its own lattice and elastic constants, and its cutoff's middle is 450 eV in r²SCAN, 390 eV in HSE06 and 390 eV in PBEsol. Each relaxed cell was searched for lower electronic states. A strained one starts from the unstrained structure and magnetic order, so another form may come lower under strain. Dipoles come from the stress less the perfect supercell's, averaged over the defect's own symmetry. Charged formation energies have Kumagai and Oba's correction, with r²SCAN's static permittivity and its slope in the strain. Their dipoles take the band edge's own slope, in place of the program's estimated offset. A barrier is a plain difference of energies.", "known_error": "This kind missed its check against measurements. The main methods missed five measured migration volumes, all small, by 93% of their mean size on average. Only one was in a host with a gap, germanium, where r²SCAN has the right sign but over twice the size. No saddle's anisotropy was checked. A migration volume can depend on the supercell's size, mostly in oxides and Ge. In r²SCAN a larger supercell changed 13 of 77 migration volumes by over 10% and 0.5 Å³, with a median of 19% among those. Ten of them were among the 32 in oxides, and two among the five in Ge.", "definitions": "Strain and stress are positive in tension. The conventional cell's a lies along x and its b in the plane of x and y, and tensors are listed as xx, yy, zz, yz, xz and xy. The elastic dipole is minus the formation energy's slope in the strain, with the atoms' chemical potentials fixed. The relaxation volume is that energy's slope in the pressure, where 1 Å³ is 6.24 meV/GPa. It's the crystal's change of volume at a fixed number of sites. An atom's listed neighbours are only its nearest, and may leave out bonds that are over about a tenth longer. A charged defect's values depend on where its electrons go, and have the Fermi level tied to the valence band's top unless they name the conduction band. Where a strain splits either edge, dipoles and slopes take its mean. Germanium's gap and conduction edge are taken at L, as in the real crystal, though a method can put Γ lower. The barrier is the saddle's energy over the lowest form's, which needn't lie beside it, and leaves out the defect's formation. The migration dipole is the saddle's less the mean over the lowest form's orientations, and a positive migration volume means that pressure raises the barrier. Under biaxial strain the crystal is a film on the named plane with a free face, and under uniaxial stress a bar along the named direction with free sides, both by linear elasticity. Slopes are for the printed orientation under each equivalent plane or direction. The series takes at each sign the one that lowers the energy most, as if the defect could turn, and does so for the form and the saddle separately, so it gives the easiest copy of this hop, which needn't be enough for long-range travel. The barrier's slopes hold only while a strain splits the lowest form's orientations by less than kT.", "notes": ["In this host relaxation volumes, and the slopes that follow from them, depend on the supercell's size. In r²SCAN a larger supercell changed 9 of 13 tested states' relaxation volumes in this host by 12 to 36%.", "Another form lay within 0.15 eV of the lowest, and could fall below it under strain.", "This charge needn't be the stable one at a given Fermi level."], "host_crystal": {"space_group": "Fd-3m", "a_b_c_Å": {"r²SCAN": [5.676, 5.676, 5.676], "HSE06": [5.686, 5.686, 5.686], "PBEsol": [5.676, 5.676, 5.676]}, "volume_per_atom_Å3": {"r²SCAN": 22.86, "HSE06": 22.98, "PBEsol": 22.85}, "bulk_modulus_GPa": {"r²SCAN": 72, "HSE06": 72, "PBEsol": 68}, "elastic_constants_in_r²SCAN_GPa": {"C11": 127, "C12": 44, "C44": 67}, "band_gap_eV": {"r²SCAN": 0.43, "HSE06": 0.74, "PBEsol": 0.09}, "gap_under_pressure_meV_per_GPa": {"r²SCAN": 46.5, "HSE06": 50.6, "PBEsol": 44.1}}, "lowest_form": {"charge": 1, "net_spin_μB": 0, "structure_in_r²SCAN": {"point_group_within_0.04_Å": "m", "in_words": "One P lies between the sites, with 3 Ge at 2.21 to 2.34 Å. One Ge has 1 P at 2.21 Å and 2 Ge at 2.38 to 2.39 Å, and lies 0.82 Å from a site of Ge, which in the perfect crystal has 4 neighbours at a mean 2.46 Å. The host's other largest moves are Ge by 0.45 Å, Ge by 0.32 Å and Ge by 0.32 Å.", "nearest_atoms_Å": ["Ge -0.26 1.04 -0.26", "P 0.26 -1.04 0.26", "Ge 1.17 -1.48 -1.85", "Ge -1.85 -1.48 1.17", "Ge 1.27 2.03 1.27", "Ge -1.85 1.83 -1.85"]}, "Bader_charges_and_volumes_in_r²SCAN": "P -0.68 e and 22.7 Å³; Ge +0.20 e and 22.5 Å³", "elastic_dipole_eV": {"r²SCAN": [8.8, 18.6, 8.8, 1.1, 1.5, 1.1], "HSE06": [8.4, 18.0, 8.4, 1.2, 1.4, 1.2], "PBEsol": [8.0, 15.5, 8.0, 1.1, 1.3, 1.1]}, "relaxation_volume_Å3": {"r²SCAN": 27.0, "HSE06": 25.7, "PBEsol": 24.7}, "relaxation_volume_with_the_Fermi_level_at_the_conduction_band_Å3": {"r²SCAN": 34.5, "HSE06": 33.8, "PBEsol": 31.8}}, "saddle": {"charge": 1, "net_spin_μB": 0, "structure_in_r²SCAN": {"point_group_within_0.04_Å": "1", "in_words": "One P lies between the sites, with 3 Ge at 2.29 to 2.46 Å. One Ge lies between the sites, with 1 P at 2.29 Å, 1 Ge at 2.41 Å and 2 Ge at 2.60 to 2.73 Å. A site of Ge, which in the perfect crystal has 4 neighbours at a mean 2.46 Å, is empty, with 4 Ge at 2.60 to 2.73 Å from its middle.", "nearest_atoms_Å": ["Ge 0.23 0.75 -0.87", "P 0.14 -0.74 0.87", "Ge -1.90 -1.53 1.64", "Ge -1.92 1.60 -1.57", "Ge 1.11 1.39 1.63", "Ge 1.28 -1.52 -1.57"]}, "Bader_charges_and_volumes_in_r²SCAN": "P -0.65 e and 23.6 Å³; Ge +0.14 e and 20.7 Å³", "elastic_dipole_eV": {"r²SCAN": [9.9, 8.8, 13.9, -5.8, -1.8, -3.7], "HSE06": [9.4, 8.2, 13.7, -5.6, -2.2, -3.8], "PBEsol": [8.7, 6.8, 12.6, -4.9, -2.8, -4.0]}, "relaxation_volume_Å3": {"r²SCAN": 24.3, "HSE06": 23.1, "PBEsol": 22.1}, "relaxation_volume_with_the_Fermi_level_at_the_conduction_band_Å3": {"r²SCAN": 31.8, "HSE06": 31.2, "PBEsol": 29.1}}, "hop": {"largest_moves_between_its_ends": "Ge by (0.0, -0.9, -0.9) Å and P by (0.0, 0.7, 0.7) Å", "barrier_eV": {"r²SCAN": 0.39, "HSE06": 0.39, "PBEsol": 0.24}, "migration_dipole_eV": {"r²SCAN": [-2.2, -3.3, 1.8, -5.8, -1.8, -3.7], "HSE06": [-2.2, -3.4, 2.1, -5.6, -2.2, -3.8], "PBEsol": [-1.8, -3.7, 2.1, -4.9, -2.8, -4.0]}, "migration_volume_Å3": {"r²SCAN": -2.7, "HSE06": -2.5, "PBEsol": -2.7}, "slopes_of_the_barrier": {"meV_per_%_of_biaxial_strain": {"(0 0 1)": {"r²SCAN": 67, "HSE06": 70, "PBEsol": 73}, "(0 1 0)": {"r²SCAN": -19, "HSE06": -23, "PBEsol": -35}, "(1 0 0)": {"r²SCAN": 0, "HSE06": -2, "PBEsol": 1}}, "meV_per_%_of_strain_under_uniaxial_stress": {"[1 1 0]": {"r²SCAN": 71, "HSE06": 73, "PBEsol": 76}, "[1 -1 0]": {"r²SCAN": -5, "HSE06": -5, "PBEsol": -6}, "[1 0 -1]": {"r²SCAN": -28, "HSE06": -34, "PBEsol": -46}, "[0 1 1]": {"r²SCAN": 59, "HSE06": 56, "PBEsol": 51}, "[1 0 1]": {"r²SCAN": 9, "HSE06": 11, "PBEsol": 12}, "[0 1 -1]": {"r²SCAN": -60, "HSE06": -58, "PBEsol": -50}}}, "classical_rates_with_an_assumed_prefactor_of_1e13_per_s": {"at_400_°C": {"log10_of_hops_per_s": {"r²SCAN": 10.1, "HSE06": 10.1, "PBEsol": 11.2}, "factor_at_1_GPa_of_pressure": {"r²SCAN": 1.3, "HSE06": 1.3, "PBEsol": 1.3}, "range_of_the_methods_in_decades": 1.2}}}, "agreement_of_the_methods": "Each of the defect's volumes and slopes has 3 methods. Of the 12 that aren't close to zero, they agree on every sign, and their range is a median 9% of the largest size.", "series_in_r²SCAN": {"hydrostatic_pressure": {"volume_change_%": [-1.5, 0.0, 1.5], "pressure_GPa": [1.12, 0.0, -1.04], "lowest_form": {"mean_distance_from_P_to_its_3_nearest_Ge_Å": [2.288, 2.294, 2.299]}, "saddle": {"mean_distance_from_P_to_its_3_nearest_Ge_Å": [2.352, 2.358, 2.363]}, "barrier_eV": [0.368, 0.387, 0.404]}, "biaxial_strain_on_(0 0 1)_unless_another_is_named": {"strain_%": [-2.0, -1.0, 0.0, 1.0, 2.0], "stress_GPa": [-3.03, -1.46, 0.0, 1.35, 2.52], "volume_change_per_unit_strain": 1.3, "lowest_form": {"plane": ["(0 1 0)", "(0 1 0)", null, "(0 0 1)", "(0 0 1)"], "mean_distance_from_P_to_its_3_nearest_Ge_Å": [2.275, 2.284, 2.294, 2.297, 2.299]}, "saddle": {"plane": ["(0 0 1)", "(0 0 1)", null, "(0 1 0)", "(0 1 0)"], "mean_distance_from_P_to_its_3_nearest_Ge_Å": [2.352, 2.354, 2.358, 2.366, 2.374]}, "barrier_eV": [0.481, 0.431, 0.387, 0.433, 0.495]}, "uniaxial_stress_along_[1 1 0]_unless_another_is_named": {"strain_%": [-1.0, 0.0, 1.0], "stress_GPa": [-1.42, 0.0, 1.34], "volume_change_per_unit_strain": 0.64, "lowest_form": {"direction": ["[1 0 -1]", null, "[1 1 0]"], "mean_distance_from_P_to_its_3_nearest_Ge_Å": [2.286, 2.294, 2.296]}, "saddle": {"direction": ["[1 1 0]", null, "[0 1 -1]"], "mean_distance_from_P_to_its_3_nearest_Ge_Å": [2.349, 2.358, 2.36]}, "barrier_eV": [0.382, 0.387, 0.378]}}, "run_times": ["r²SCAN relaxation and search for lower states of the perfect supercell, in the DFT code (256 atoms): 252 s on 32 vCPUs (AMD EPYC).", "r²SCAN relaxation and search for lower states, in the DFT code (257 atoms): 262 s on 32 vCPUs (AMD EPYC).", "r²SCAN relaxations and searches for lower states under strain of the perfect supercell, in the DFT code, 6 runs (256 atoms): 372 to 763 s each on 32 vCPUs (AMD EPYC).", "r²SCAN relaxations and searches for lower states under strain, in the DFT code (257 atoms): 2,278 s on 32 vCPUs (AMD EPYC).", "r²SCAN saddle search and search for lower states, in the DFT code (257 atoms): 2,118 s on 32 vCPUs (AMD EPYC).", "r²SCAN saddle searches and searches for lower states under strain, in the DFT code (257 atoms): 3,421 s on 32 vCPUs (AMD EPYC).", "HSE06 relaxation and search for lower states of the perfect supercell, in the DFT code (256 atoms): 84 s on one H200.", "HSE06 relaxation and search for lower states, in the DFT code (257 atoms): 90 s on one H200.", "HSE06 saddle search and search for lower states, in the DFT code (257 atoms): 122 s on one H200.", "PBEsol relaxation and search for lower states of the perfect supercell, in the DFT code (256 atoms): 150 s on 32 vCPUs (AMD EPYC).", "PBEsol relaxation and search for lower states, in the DFT code (257 atoms): 204 s on 32 vCPUs (AMD EPYC).", "PBEsol saddle search and search for lower states, in the DFT code (257 atoms): 301 s on 32 vCPUs (AMD EPYC)."]}